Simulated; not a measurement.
{"formula": "Ba3Au4Zn2", "space_group": "C2/m", "property": "Bader charges", "method": {"name": "r²SCAN, with Bader's analysis of the density", "program": "our DFT code", "known_error": "In our tests on over 100 crystals, our DFT code's and VASP's mean charges of an element differed by 0.01 e in the median, and by about 0.3 e at most, in perchlorates, where our DFT code's match a calculation with all the electrons."}, "notes": ["Sites are numbered by element in the order of the structure's list, and are given only where an element's atoms differ by 0.05 e or more.", "A Bader charge is not an oxidation state: in a salt it's usually smaller, and in an alloy it also counts how the atoms share the space.", "Our own script averages the atoms' charges, and gives any maximum of the density on a bond between two like atoms of a non-metal or metalloid to those atoms.", "Electrons between the atoms, as in an electride, count as an atom's unless the density has a maximum there.", "The values leave out spin–orbit coupling."], "structure": {"cell": {"a": 12.097, "b": 4.646, "c": 9.305, "beta": 105.1}, "sites": [["Ba", "2a", 0, 0, 0], ["Ba", "4i", 0.3375, 0, 0.3277], ["Au", "4i", 0.0641, 0, 0.3854], ["Au", "4i", 0.2866, 0, 0.9322], ["Zn", "4i", 0.385, 0, 0.7135]], "relaxed_in": "r²SCAN", "starting_structure": "a calculated one from the Alexandria database"}, "values": {"mean_charges_e": {"Ba": 1.31, "Au": -0.98, "Zn": -0.01}, "charges_of_unlike_sites_e": {"Au1": -1.04, "Au2": -0.91}, "mean_basin_volumes_Å3": {"Ba": 27.3, "Au": 32.0, "Zn": 21.2}}, "ground_state": {"method": "r²SCAN", "program": "our DFT code", "energy_above_hull_meV_per_atom": 0, "magnetic_order": "none"}, "run_times": {"this_property": ["Our DFT code, r²SCAN single point with Bader charges (9 atoms, 432 k-points): 21 s on 16 vCPUs (AMD EPYC)."]}}